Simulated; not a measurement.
{"material": "amorphous SiO₂/largely crystalline HfO₂ with an oxide layer of 75% Pr and 25% Zr", "family": "dipole layers between amorphous silica and largely crystalline hafnia", "design": {"dopant": "Zr", "codopant": "Pr", "share": 75}, "added_cations_1e14_per_cm2": {"Pr": 5.44, "Zr": 1.81}, "method": "Learned potentials made this structure. NEP89 quenched the two films, and PET-MAD relaxed them, and then, with every mass set to 25 u, melted the middle of the stack at 5000 K, held it at 3200 K for 4.5 ps, cooled it to 1400 K in 9 ps and then to 100 K, and relaxed it. r²SCAN in our DFT code at 500 eV (PAW, Γ point, dipole correction) then relaxed it for up to 12 steps, towards 0.12 eV/Å. Atoms tagged 0 stayed where the potentials put them, and those tagged 2 moved as one body. The undoped stacks' and crystalline oxides' values were calculated beforehand in our DFT code, with the same PAW files. A threshold shift is the vacuum step of a blank, which is the same stack with a layer of HfO₂, less this stack's. The learned potential is poor for open 4f shells, so it melted La in place of Pr, and only the DFT relaxation tells the two apart. There Pr is trivalent, with its 4f electrons held in the core, so their levels are left out of the gap.", "check_against_measurements": "This method missed its check: for six elements, differences between mean shifts were 0.32 V off, where 0.25 was allowed and predicting no change gives 0.44. That supports a large change's direction, and not its size. The other quantities are unchecked. No measured shift was compared for Pr. No measured shift was compared for Zr.", "limits": "There is no silicon channel, gate metal or fixed charge, and the layer was put at the interface by hand. The potentials have no explicit long-range electrostatics. PET-MAD's energies favour large dipoles more than r²SCAN's do, so it probably exaggerates differences between layers. The slab's free faces can set its gap. The melt's height is fixed by an assumed volume for each oxide, which the added thickness mostly repeats.", "note": "This is one small glass. Its step scatters from glass to glass by 0.6 to 1.2 V, depending on the layer, so only the mean of many is a prediction. A state's shares are as our DFT code divides it among the atoms, and another division would give other shares.", "caution": "Some of these results are doubtful; see the notes after them.", "zero_of_the_shifts": "The blank only adds HfO₂ to HfO₂, which should shift nothing, yet its vacuum step lies 0.26 ± 0.05 V from that of the stack with no layer, for an unknown cause. So the zero of these shifts is unsure by about that much, and those from the blank were mostly more negative than the measured ones.", "threshold_shift_of_all_cells_V": {"mean": -0.411, "standard_error": 0.062, "cells": 128, "mean_from_the_stack_with_no_layer": -0.146}, "r2SCAN": {"vacuum_step_hafnia_less_silica_eV": -1.593, "slab_gap_eV": 4.098, "highest_filled_state_shares": {"O": 0.95, "Si": 0.01, "Hf": 0.01, "Pr": 0.02, "Zr": 0.01}, "lowest_empty_state_shares": {"O": 0.4, "Si": 0.0, "Hf": 0.6, "Pr": 0.0, "Zr": 0.0}, "threshold_shift_V": -0.313, "largest_force_left_eV_per_angstrom": 0.352, "dopants": {"Pr": {"effective_coordination_number": 5.79, "oxygen_bond_angstrom": 2.43, "share_of_its_oxygens_on_Si": 0.31, "share_of_its_oxygens_on_Hf": 0.54}, "Zr": {"effective_coordination_number": 4.55, "oxygen_bond_angstrom": 2.019, "share_of_its_oxygens_on_Si": 0.6, "share_of_its_oxygens_on_Hf": 0.0}}, "Si_O_Si_bridges": 43, "oxygens_on_one_Si": 10, "O_O_bonds": 0}, "structure_from_the_learned_potentials": {"cell_angstrom": [10.5, 10.5, 29.0], "elements": "O O O O O Si O Si O O O O Si O Si O Si O Si O O O O Si O Si Si Si O Si O O O Si O Si Si O Si Si O O Si O O Si O Si O O O O O O O Si Si O O O O Si O O O O O O Si O O Si O Hf O O O O Hf Hf O O Hf O O Hf O O Hf O Hf O O O O O Hf O Hf O O O O O O O Hf O O O Hf Hf Hf O O Hf O Hf Hf O O O Hf Hf Hf O O O O O O Hf Hf Hf O O Hf O O O O O O Hf O Pr Zr Zr O Pr O O O O O O Pr O Pr O O Pr Pr O O", "tags": "000101110101011001100000000101101110000000101101110011000101111110111101122221211211221121212222121122221221211221121212221111222112111211111212111111111111111111111", "positions_angstrom": [[1.98, 3.914, 7.775], [7.871, 2.614, 7.893], [5.545, 5.747, 6.397], [4.554, 7.457, 9.639], [4.013, 0.08, 5.816], [3.148, 2.593, 13.616], [5.061, 4.971, 10.444], [1.336, 5.807, 11.35], [9.98, 6.447, 5.015], [8.556, 2.5, 10.582], [4.756, 4.007, 8.164], [4.636, 10.412, 11.91], [0.583, 4.335, 8.504], [6.393, 9.179, 10.262], [1.369, 1.293, 11.907], [0.914, 9.46, 8.754], [7.845, 2.907, 6.278], [1.262, 4.706, 12.51], [2.059, 10.423, 9.384], [8.814, 4.104, 5.756], [8.344, 1.584, 5.442], [6.611, 7.559, 8.074], [1.002, 4.284, 5.361], [5.262, 9.753, 6.433], [1.362, 9.98, 6.24], [8.335, 0.04, 5.964], [10.143, 5.045, 5.855], [7.124, 2.289, 11.325], [5.351, 8.254, 5.809], [6.83, 7.401, 12.809], [10.488, 1.622, 12.608], [2.798, 0.661, 8.068], [0.415, 7.07, 11.912], [6.154, 9.961, 11.669], [5.342, 6.916, 16.439], [9.176, 7.733, 5.653], [5.084, 4.227, 6.595], [10.095, 8.07, 6.95], [2.203, 3.553, 6.187], [0.196, 9.522, 7.306], [6.27, 3.27, 6.027], [4.989, 9.603, 8.02], [3.227, 9.571, 12.088], [9.394, 0.018, 7.22], [3.469, 8.508, 13.28], [5.841, 4.006, 9.438], [2.123, 1.965, 5.882], [4.462, 6.388, 10.838], [7.102, 0.737, 11.757], [7.462, 4.473, 9.312], [6.756, 10.362, 6.304], [8.835, 9.25, 5.036], [2.91, 6.289, 11.272], [1.978, 10.45, 12.715], [10.26, 2.956, 8.677], [2.582, 0.539, 6.469], [6.294, 7.138, 6.526], [2.851, 9.459, 10.464], [7.734, 7.048, 5.846], [5.486, 6.804, 12.069], [8.332, 7.194, 12.246], [9.763, 7.25, 13.086], [9.811, 8.544, 14.134], [4.166, 3.838, 13.568], [1.338, 1.044, 10.303], [10.331, 5.324, 7.458], [5.957, 2.569, 10.204], [0.845, 5.167, 9.906], [8.628, 3.209, 9.15], [6.931, 3.148, 12.663], [3.7, 4.014, 5.778], [5.638, 8.48, 9.009], [1.831, 2.742, 14.544], [1.776, 7.4, 22.457], [5.274, 0.717, 23.985], [0.026, 1.03, 22.159], [5.272, 3.524, 23.923], [1.779, 4.94, 19.812], [8.777, 2.15, 22.452], [5.066, 1.132, 18.418], [8.767, 7.625, 20.341], [1.774, 0.717, 23.98], [3.538, 3.843, 19.748], [8.808, 2.353, 20.253], [5.277, 8.777, 23.931], [5.277, 7.401, 22.462], [3.739, 7.754, 18.315], [3.134, 0.03, 18.783], [3.527, 10.066, 23.557], [1.755, 8.101, 20.257], [0.027, 10.068, 23.555], [5.379, 4.892, 20.001], [3.525, 1.032, 22.165], [8.776, 5.965, 23.982], [5.271, 5.964, 23.985], [7.03, 8.809, 21.98], [1.727, 1.402, 18.23], [0.025, 6.284, 22.163], [8.941, 1.158, 18.528], [3.788, 5.092, 18.09], [1.774, 5.964, 23.978], [3.525, 6.284, 22.162], [1.772, 3.524, 23.918], [7.025, 6.285, 22.17], [8.722, 4.901, 20.09], [3.519, 3.554, 21.968], [0.023, 4.813, 23.547], [7.433, 1.282, 14.882], [0.025, 8.804, 21.977], [9.046, 10.245, 16.793], [0.041, 3.88, 19.763], [3.522, 4.814, 23.549], [5.274, 2.15, 22.456], [10.293, 7.904, 18.248], [7.002, 7.84, 18.32], [7.027, 10.067, 23.561], [5.238, 2.377, 20.236], [1.774, 2.149, 22.449], [6.969, 8.914, 19.973], [1.779, 8.775, 23.926], [8.774, 3.526, 23.921], [0.02, 3.555, 21.964], [10.097, 8.592, 16.215], [5.298, 6.355, 18.439], [10.416, 8.972, 19.912], [1.397, 0.681, 16.384], [7.024, 3.558, 21.97], [7.026, 1.035, 22.171], [8.777, 8.776, 23.934], [8.683, 7.168, 16.476], [5.292, 7.606, 20.337], [7.024, 4.815, 23.554], [7.019, 3.688, 19.781], [3.624, 8.922, 19.85], [8.523, 10.13, 19.75], [8.78, 0.718, 23.982], [8.737, 6.397, 18.618], [1.766, 2.422, 20.196], [3.541, 2.474, 18.139], [1.528, 8.302, 16.16], [2.146, 5.535, 15.482], [3.534, 8.808, 21.975], [5.447, 10.153, 19.744], [8.777, 7.403, 22.462], [0.348, 0.168, 19.064], [6.709, 8.748, 16.051], [0.827, 4.521, 14.432], [5.983, 2.435, 14.306], [2.631, 2.303, 12.111], [3.022, 9.942, 15.389], [6.737, 6.821, 14.299], [6.599, 9.013, 12.923], [4.119, 1.424, 14.291], [10.423, 2.533, 18.155], [9.812, 5.964, 14.081], [10.241, 5.207, 18.084], [1.853, 6.372, 17.748], [7.136, 5.149, 18.094], [4.372, 5.86, 14.597], [7.034, 2.025, 18.314], [6.036, 4.032, 15.418], [8.029, 5.075, 15.587], [9.772, 1.34, 14.718], [5.172, 10.438, 16.777], [9.725, 3.543, 15.242]]}, "structure_after_r2SCAN": {"cell_angstrom": [10.5, 10.5, 29.0], "elements": "O O O O O Si O Si O O O O Si O Si O Si O Si O O O O Si O Si Si Si O Si O O O Si O Si Si O Si Si O O Si O O Si O Si O O O O O O O Si Si O O O O Si O O O O O O Si O O Si O Hf O O O O Hf Hf O O Hf O O Hf O O Hf O Hf O O O O O Hf O Hf O O O O O O O Hf O O O Hf Hf Hf O O Hf O Hf Hf O O O Hf Hf Hf O O O O O O Hf Hf Hf O O Hf O O O O O O Hf O Pr Zr Zr O Pr O O O O O O Pr O Pr O O Pr Pr O O", "tags": "000101110101011001100000000101101110000000101101110011000101111110111101122221211211221121212222121122221221211221121212221111222112111211111212111111111111111111111", "positions_angstrom": [[1.98, 3.914, 7.775], [7.871, 2.614, 7.893], [5.545, 5.747, 6.397], [4.425, 7.348, 9.401], [4.013, 0.08, 5.816], [2.901, 2.671, 13.704], [4.991, 4.918, 10.445], [1.247, 5.89, 11.27], [9.98, 6.447, 5.015], [8.533, 2.541, 10.58], [4.756, 4.007, 8.164], [4.626, 10.494, 11.963], [0.583, 4.335, 8.504], [6.226, 9.065, 10.291], [1.29, 1.259, 11.867], [0.914, 9.46, 8.754], [7.845, 2.907, 6.278], [1.126, 4.772, 12.397], [2.076, 10.416, 9.37], [8.814, 4.104, 5.756], [8.344, 1.584, 5.442], [6.611, 7.559, 8.074], [1.002, 4.284, 5.361], [5.262, 9.753, 6.433], [1.362, 9.98, 6.24], [8.335, 0.04, 5.964], [10.143, 5.045, 5.855], [7.089, 2.23, 11.253], [5.351, 8.254, 5.809], [6.736, 7.377, 12.601], [10.353, 1.51, 12.452], [2.798, 0.661, 8.068], [0.351, 7.185, 11.766], [6.105, 9.959, 11.635], [4.91, 7.336, 15.954], [9.176, 7.733, 5.653], [5.084, 4.227, 6.595], [10.095, 8.07, 6.95], [2.203, 3.553, 6.187], [0.196, 9.522, 7.306], [6.27, 3.27, 6.027], [4.989, 9.603, 8.02], [3.22, 9.615, 12.071], [9.394, 0.018, 7.22], [3.46, 8.523, 13.248], [5.823, 3.99, 9.432], [2.123, 1.965, 5.882], [4.359, 6.361, 10.668], [7.145, 0.648, 11.539], [7.432, 4.48, 9.304], [6.756, 10.362, 6.304], [8.835, 9.25, 5.036], [2.846, 6.317, 11.236], [1.935, 10.43, 12.649], [10.26, 2.956, 8.677], [2.582, 0.539, 6.469], [6.294, 7.138, 6.526], [2.918, 9.47, 10.435], [7.734, 7.048, 5.846], [5.357, 6.925, 11.839], [8.23, 7.261, 12.0], [9.638, 7.415, 12.875], [9.618, 8.776, 13.812], [3.981, 3.87, 13.633], [1.368, 1.048, 10.264], [10.331, 5.324, 7.458], [5.934, 2.524, 10.13], [0.812, 5.232, 9.843], [8.619, 3.229, 9.144], [6.817, 3.039, 12.6], [3.7, 4.014, 5.778], [5.564, 8.427, 8.969], [1.574, 2.871, 14.611], [1.417, 7.749, 21.993], [4.915, 1.066, 23.521], [-0.333, 1.38, 21.695], [4.914, 3.873, 23.459], [1.404, 5.215, 19.361], [8.418, 2.499, 21.988], [4.747, 1.466, 18.016], [8.408, 7.98, 19.886], [1.415, 1.066, 23.516], [3.194, 4.145, 19.276], [8.493, 2.712, 19.808], [4.918, 9.126, 23.467], [4.918, 7.75, 21.998], [3.345, 8.108, 17.825], [2.78, 0.277, 18.156], [3.168, 10.415, 23.093], [1.408, 8.431, 19.837], [-0.331, 10.417, 23.091], [5.043, 5.235, 19.55], [3.166, 1.381, 21.701], [8.417, 6.314, 23.518], [4.912, 6.313, 23.521], [6.671, 9.158, 21.516], [1.348, 1.672, 17.712], [-0.333, 6.633, 21.699], [8.576, 1.461, 18.114], [3.475, 5.4, 17.661], [1.415, 6.313, 23.514], [3.166, 6.633, 21.698], [1.413, 3.874, 23.454], [6.666, 6.634, 21.706], [8.395, 5.259, 19.624], [3.16, 3.903, 21.504], [-0.336, 5.162, 23.083], [7.028, 0.924, 14.486], [-0.334, 9.154, 21.513], [8.668, 10.53, 16.498], [-0.334, 4.173, 19.274], [3.163, 5.163, 23.085], [4.916, 2.499, 21.992], [10.062, 8.205, 17.854], [6.665, 8.174, 17.887], [6.668, 10.416, 23.097], [4.866, 2.727, 19.79], [1.416, 2.498, 21.985], [6.58, 9.278, 19.51], [1.42, 9.124, 23.462], [8.416, 3.875, 23.457], [-0.338, 3.904, 21.5], [9.97, 8.959, 15.874], [4.95, 6.73, 17.932], [10.064, 9.312, 19.486], [0.838, 0.52, 16.025], [6.665, 3.907, 21.506], [6.667, 1.384, 21.707], [8.418, 9.126, 23.47], [8.434, 7.565, 16.092], [4.912, 7.948, 19.856], [6.665, 5.164, 23.09], [6.675, 4.079, 19.327], [3.252, 9.25, 19.378], [8.164, 10.468, 19.36], [8.422, 1.067, 23.518], [8.407, 6.798, 18.156], [1.419, 2.703, 19.697], [3.173, 2.75, 17.68], [1.282, 8.32, 15.732], [1.931, 5.682, 15.215], [3.176, 9.157, 21.511], [5.031, 10.515, 19.403], [8.418, 7.752, 21.998], [0.02, 0.53, 18.724], [6.624, 9.18, 15.545], [0.57, 4.632, 14.272], [5.72, 2.426, 14.216], [2.433, 2.358, 12.183], [2.911, 9.89, 15.426], [6.559, 6.653, 14.006], [6.528, 8.992, 12.894], [3.805, 1.455, 14.361], [10.077, 2.806, 17.654], [9.673, 6.164, 13.907], [9.838, 5.482, 17.546], [1.511, 6.6, 17.35], [6.798, 5.529, 17.662], [4.034, 6.173, 14.193], [6.698, 2.348, 17.929], [6.032, 3.878, 15.393], [7.832, 5.261, 15.374], [9.392, 1.443, 14.439], [5.037, 10.645, 16.54], [9.38, 3.64, 14.874]]}, "notes_on_the_results": {"known_limit": "Where our DFT code holds a lanthanide's 4f shell in the core, it uses pslibrary's PAW files with an added f projector. That projector was set by agreement with VASP, so a repeat in VASP isn't wholly independent. "}, "run_times": ["melt and quench of 2 cells with the learned potential PET-MAD, 64 runs (165 atoms): 2,134 to 5,197 s each on 4 vCPUs (AMD EPYC, Intel Xeon).", "r²SCAN relaxation in our DFT code, 128 runs (165 atoms): 143 to 984 s each on 16 vCPUs (AMD EPYC, Intel Xeon).", "HSE06 single point in our DFT code, 4 runs (165 atoms): 661 to 1,002 s each on 16 vCPUs (AMD EPYC, Intel Xeon)."]}